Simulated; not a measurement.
{"conductor": "CuAl2 (θ phase)", "boundary": "(101)[010] symmetric tilt boundary", "disorientation_deg": 77, "guest": "Ag in place of Cu", "series": ["The resistance that guests add to the (101)[010] symmetric tilt boundary of CuAl2 (θ phase)", "The resistance that Ag adds to conductors' grain boundaries"], "method": "Landauer transmission at zero bias between two semi-infinite perfect crystals, from plane-wave PAW DFT in our DFT code, in r²SCAN, PBEsol and LAK (the meta-GGA of Lebeda, Aschebrock and Kümmel), all on one structure. The junction's potential comes from a slab of 81 atoms, with about 15 Å or more of each crystal, k-points that span 38 Å or more, a Gaussian smearing of 0.1 eV and no search for lower electronic states. Each crystal's potential comes from a bulk run of its own. The plane waves fade out smoothly around 450 eV in r²SCAN, 360 eV in PBEsol and 570 eV in LAK. The conductance per area, G, is averaged over the electrons' energies at 300 K, with the atoms at rest, and is summed over 1,924 inequivalent k-points in r²SCAN, which the program refined. With G₁ and G₂ the perfect crystals' ballistic conductances, the specific resistance is 1/G − (1/G₁ + 1/G₂)/2, a formula that takes the arriving electrons' directions to be randomised. 1 fΩ m² is 10⁻¹⁵ Ω m². Those sizes and methods are of the cell with 4.34 guests per nm². The clean boundary has the same cutoffs, in its own repeat.", "structure_found_by": "The clean boundary is flat, ordered and at 0 K. 2,770 trials on interatomic potentials, ranked by the learned potential PET-MAD, proposed its forms, at the crystal's own composition. r²SCAN relaxed the best in a periodic bicrystal, whose boundaries are about 13 Å apart, and this is the lowest that ended soundly, or the simplest that ties with it. It was then set between two perfect crystals at r²SCAN's lattice, which were held at the offset of that bicrystal's grains, and r²SCAN relaxed the 21 Å between them again, in a slab with about 7 Å or more of each. At 1.08 guests per nm², a learned potential proposed the guest's sites, r²SCAN relaxed 2 of them, and the lowest sound one was taken. Each denser cell starts from that site in a smaller repeat, with no new search, so it needn't be the lowest form at its coverage, and whether it would form wasn't calculated. Every cell was relaxed as a bicrystal with guests at one of its two boundaries, whose grains could part and slide, and then between perfect crystals as the clean one was. The guests are an ordered array, and not a random one. The dilute guest had no moment over 0.1 μB, so no cell has spin.", "tests": "On 15 ordered grain boundaries in 11 conductors, 25 Å of each crystal in the slab changed the resistance by at most 0.5%. Relaxing a region about 10 Å thicker around each of those boundaries changed its resistance by at most 2%. As a second code, SIESTA with TBtrans repeated 200 of our smaller ordered boundaries in PBEsol, on the same structures and by the same formula. Of those, 95 had a guest, and 183 were drawn at random. It gave no result on 2 more. Our DFT code's whole resistance differed from SIESTA's by a median 1.3%, and by at most 20%. In seven null tests, in which the guest was the host's own atom in a shaken supercell, the resistance came within 1.5% of the clean boundary's, and our margin for a real change is twice that. Without the refined run, what the guests add in the main method moved by a median 0.2% of the clean boundary's resistance, and by at most 3%, in 51 cells of 19 cases. A null test at copper's coherent twin was then 3.6% off, so without that run the margin is 7% at a boundary that reflects under a tenth.", "lab_check": "We found no usable measurement of what a known amount of an impurity adds to a boundary's resistance. On elemental metals' clean boundaries this method missed its lab check, as in earlier studies, since real polycrystals resisted up to several times as much.", "the_dilute_site": {"about": "In r²SCAN, PBEsol and RPBE, on r²SCAN's structures, scaled to each method's lattice, at a fixed length and at 0 K. A negative energy favours the boundary over the guest's lowest such site in the bulk. In 20 tests, twice the area moved such an energy by about 0.04 eV on average (3 to 6% of the mean size), and by 0.2 eV at most. The lab check above isn't of these energies.", "sort": "in place of Cu", "distance_from_the_boundary's_plane_A": 0.0, "segregation_energy_eV": {"r²SCAN": -0.23, "PBEsol": -0.18, "RPBE": -0.19}}, "by_coverage": [{"guests_per_nm2": 1.08, "guests'_spacing_along_their_rows_and_between_those_A": [9.8, 9.5], "doubts": ["Some of these results are doubtful; see the notes after them."], "results": {"r²SCAN": {"specific_resistance_fOhm_m2": 0.661, "conductance_per_fOhm_m2": 0.5935, "perfect_crystal's_ballistic_conductance_per_fOhm_m2": 0.976, "percent_of_channels_reflected": 39.2, "program's_estimate_of_the_k_sum's_error_in_the_conductance_percent": 0.7}, "PBEsol": {"specific_resistance_fOhm_m2": 0.625, "conductance_per_fOhm_m2": 0.6195, "perfect_crystal's_ballistic_conductance_per_fOhm_m2": 1.01, "percent_of_channels_reflected": 38.7, "program's_estimate_of_the_k_sum's_error_in_the_conductance_percent": 0.7}, "LAK": {"specific_resistance_fOhm_m2": 0.671, "conductance_per_fOhm_m2": 0.5827, "perfect_crystal's_ballistic_conductance_per_fOhm_m2": 0.957, "percent_of_channels_reflected": 39.1, "program's_estimate_of_the_k_sum's_error_in_the_conductance_percent": 0.7}}, "clean_boundary's_specific_resistance_fOhm_m2": {"r²SCAN": 0.669, "PBEsol": 0.637, "LAK": 0.677}, "added_resistance_fOhm_m2": {"r²SCAN": -0.008, "PBEsol": -0.012, "LAK": -0.006}, "added_as_percent_of_the_clean": {"r²SCAN": -1, "PBEsol": -2, "LAK": -1}, "agreement": "The change is within our margin of 3% in every method.", "in_r²SCAN": {"guest's_neighbours_within_1.25_times_its_shortest_bonds_A": {"Al": [2.55, 2.56, 2.67, 2.68, 2.68, 2.74, 2.74, 2.77], "Cu": [2.58, 2.58]}, "widening_over_the_clean_boundary_A": 0.06, "grains'_slide_from_the_start_A": 0.0, "largest_change_in_a_distance_under_3.5_A_from_the_start_A": 0.02, "guest's_Bader_charge_e": -1.96}, "notes_on_the_results": {"doubts": ["In r²SCAN and PBEsol and LAK this cell or the clean one lacks the second, refined self-consistent run, so their difference is less sure."]}}, {"guests_per_nm2": 4.34, "guests'_spacing_along_their_rows_and_between_those_A": [4.9, 4.7], "doubts": ["Some of these results are doubtful; see the notes after them."], "results": {"r²SCAN": {"specific_resistance_fOhm_m2": 0.83, "conductance_per_fOhm_m2": 0.5394, "perfect_crystal's_ballistic_conductance_per_fOhm_m2": 0.977, "percent_of_channels_reflected": 44.8, "program's_estimate_of_the_k_sum's_error_in_the_conductance_percent": 0.6}, "PBEsol": {"specific_resistance_fOhm_m2": 0.776, "conductance_per_fOhm_m2": 0.5666, "perfect_crystal's_ballistic_conductance_per_fOhm_m2": 1.01, "percent_of_channels_reflected": 44.0, "program's_estimate_of_the_k_sum's_error_in_the_conductance_percent": 0.6}, "LAK": {"specific_resistance_fOhm_m2": 0.86, "conductance_per_fOhm_m2": 0.5249, "perfect_crystal's_ballistic_conductance_per_fOhm_m2": 0.957, "percent_of_channels_reflected": 45.2, "program's_estimate_of_the_k_sum's_error_in_the_conductance_percent": 0.6}}, "clean_boundary's_specific_resistance_fOhm_m2": {"r²SCAN": 0.669, "PBEsol": 0.637, "LAK": 0.677}, "added_resistance_fOhm_m2": {"r²SCAN": 0.162, "PBEsol": 0.138, "LAK": 0.183}, "added_as_percent_of_the_clean": {"r²SCAN": 24, "PBEsol": 22, "LAK": 27}, "agreement": "All 3 methods with a value have it raise the resistance, by 22% to 27%.", "in_r²SCAN": {"guest's_neighbours_within_1.25_times_its_shortest_bonds_A": {"Al": [2.59, 2.68, 2.71, 2.74, 2.77, 2.78, 2.79, 2.84], "Cu": [2.61, 2.69]}, "widening_over_the_clean_boundary_A": 0.38, "grains'_slide_from_the_start_A": 0.06, "largest_change_in_a_distance_under_3.5_A_from_the_start_A": 0.77, "guest's_Bader_charge_e": -1.5}, "notes_on_the_results": {"doubts": ["From its start at the searched site the grains slid by 0.1 Å, and neighbours' distances changed by up to 0.8 Å. So the boundary has changed its form, and the added resistance includes that.", "In r²SCAN and PBEsol and LAK this cell or the clean one lacks the second, refined self-consistent run, so their difference is less sure."]}}], "the_boundary": {"about": "In r²SCAN, for the clean boundary in the periodic bicrystal. A bond joins unlike atoms within 3.2 Å. An atom is disturbed if its neighbours lie, as a root mean square, over a tenth of the shortest bond from their places in either grain. So small an energy is sensitive to the k-points. ", "lattice_constants_A": [6.001, 6.001, 4.8], "energy_J_m2": 0.232, "excess_volume_A3_per_A2": 0.16, "repeat's_area_A2": 23.1, "the_boundary's_plane_is": "a mirror", "disturbed_atoms_per_nm2": 13.0, "net_bonds_missing_per_nm2": 0.0, "shortest_distances_A": {"bicrystal": {"Al–Al": 2.66, "Al–Cu": 2.4, "Cu–Cu": 2.41}, "bulk": {"Al–Al": 2.7, "Al–Cu": 2.56, "Cu–Cu": 2.4}}}, "structure_at_4.34_guests_per_nm2": {"guest's_place_among_the_atoms_between_counted_from_0": 15, "repeat_in_the_plane_A": [[3.0007, 3.8423, 0.0], [-3.0007, 3.8423, 0.0]], "lower_crystal": {"fills_the_heights_below_A": 2.873, "vectors_A": [[3.0007, 3.8423, 0.0], [-3.0007, 3.8423, 0.0], [0.0, 2.9978, 3.7484]], "atoms_A": [["Cu", -6.028, 4.604, 7.559], ["Cu", -6.028, 6.103, 9.433], ["Al", -2.071, 3.109, 7.219], ["Al", -6.983, 3.757, 9.773], ["Al", -5.072, 2.258, 7.899], ["Al", -3.983, 4.607, 9.093]]}, "atoms_between_A": [["Al", 0.933, 3.944, 3.459], ["Cu", -0.026, 1.602, 3.802], ["Al", -2.07, 3.105, 4.156], ["Al", -0.98, 5.445, 5.339], ["Cu", -0.015, 3.1, 5.672], ["Al", 2.032, 4.589, 6.013], ["Al", -2.059, 3.093, 7.194], ["Cu", -0.016, 4.59, 7.548], ["Al", 0.94, 2.246, 7.874], ["Al", 2.042, 4.587, 9.05], ["Cu", -0.026, 6.088, 9.414], ["Al", -0.999, 3.74, 9.742], ["Al", 0.9, 2.24, 10.928], ["Cu", 2.965, 3.729, 11.306], ["Al", 0.912, 5.141, 11.557], ["Ag", 0.008, 1.481, 13.376], ["Al", -0.56, 6.451, 13.447], ["Al", -0.864, 3.79, 14.15], ["Al", 1.054, 5.263, 15.367], ["Cu", -2.96, 3.781, 15.578], ["Al", 0.995, 2.286, 15.913], ["Al", -0.93, 3.778, 17.13], ["Cu", 0.034, 6.129, 17.489], ["Al", 2.114, 4.627, 17.845], ["Al", 1.004, 2.277, 19.019], ["Cu", 0.047, 4.62, 19.34], ["Al", -1.995, 3.125, 19.692], ["Al", 2.097, 4.618, 20.879], ["Cu", 0.046, 3.126, 21.216], ["Al", -0.919, 5.47, 21.558], ["Al", -2.008, 3.131, 22.743], ["Cu", 0.036, 1.633, 23.095], ["Al", 0.995, 3.977, 23.431]], "upper_crystal": {"fills_the_heights_above_A": 24.024, "vectors_A": [[-3.0007, -3.8423, 0.0], [3.0007, -3.8423, 0.0], [0.0, -2.9978, 3.7484]], "atoms_A": [["Cu", 6.037, 3.136, 21.213], ["Cu", 6.037, 1.637, 23.087], ["Al", 2.081, 4.632, 20.872], ["Al", 6.993, 3.984, 23.427], ["Al", 5.081, 5.482, 21.553], ["Al", 3.992, 3.133, 22.746]]}}, "run_times": ["r²SCAN relaxation between two leads, in our DFT code (57 atoms): 10 s on one H200.", "r²SCAN relaxation of a bicrystal and its third vector, in our DFT code (168 atoms): 168 s on 32 vCPUs (Intel Xeon).", "r²SCAN relaxation of a bicrystal and its third vector, in our DFT code (168 atoms): 11 s on one H200.", "r²SCAN relaxation between two leads, in our DFT code (228 atoms): 17 s on one H100.", "r²SCAN transmission in our DFT code, 2 runs (81 to 324 atoms): 79 to 457 s each on one H100.", "PBEsol transmission in our DFT code, 2 runs (81 to 324 atoms): 65 to 400 s each on one H100.", "LAK transmission in our DFT code, 2 runs (81 to 324 atoms): 119 to 614 s each on one H100.", "r²SCAN transmission in our DFT code (81 atoms): 820 s on 32 vCPUs (Intel Xeon).", "PBEsol transmission in our DFT code (81 atoms): 2,052 s on 32 vCPUs (Intel Xeon).", "LAK transmission in our DFT code (81 atoms): 1,171 s on 32 vCPUs (AMD EPYC).", "r²SCAN relaxation of a bicrystal and its third vector, in our DFT code, 2 runs (42 atoms): 17 to 61 s each on 16 vCPUs (AMD EPYC).", "r²SCAN relaxation between two leads, in our DFT code (57 atoms): 139 s on 32 vCPUs (Intel Xeon)."]}